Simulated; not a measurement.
{"property": "core-level binding energies and their shifts (XPS)", "surface": "bare Rh(111)", "species": "What this step leaves on the surface.", "step": "Dissociative adsorption, on bare Rh(111): Cu(acac)₂ dissociates at its bond to acac", "equation": "Cu(acac)₂ → Cu(acac)* + acac*", "notation": "A star marks what is bound to the surface. acac is acetylacetonato.", "molecules": ["Cu(acac)₂, bis(acetylacetonato)copper"], "structure_from": "r²SCAN+rVV10 in our DFT code relaxed it, after a search with a learned potential. In that functional the step's energy is -3.41 eV, where a negative one is downhill. That doesn't show that the step occurs, and the product may have lower forms.", "series": ["Core levels after a step on several surfaces: Cu(acac)₂ dissociates at its bond to acac, changing the surface"], "slab": "The slab was cut from the bulk crystal, with 4 atomic layers. The lowest 2 are held at the bulk's places. Here its cell has 64 Rh, Cu, 10 C, 4 O and 14 H in all, on 0.99 nm², which makes 1.01 of the added species per nm².", "definition": "A binding energy is the energy that takes one electron out of that atom's core shell, with the other electrons relaxed and the nuclei held, as in the main line of an X-ray photoelectron spectrum (XPS). It counts from the Fermi level. For a shift from a gas, the clean face's work function is added. A shift is this line less the other, so that a positive one is a higher binding energy. Its initial-state part is the change in the depth of the shell's Kohn–Sham level without a hole, and its final-state part is the rest, which is negative where the hole is better screened. Satellites, multiplets and vibrations are left out.", "method": "Plane-wave PAW DFT in VASP 6.6.1, in r²SCAN, RPBE and PBEsol, all on that one structure, with a cutoff of 450 eV, real-space projectors, Gaussian smearing of 0.15 eV, a Γ-centred 3×3 mesh, and the Coulomb kernel cut off across the vacuum. The PAW files are Rh, Cu, C, O and H. Each energy is the difference of two self-consistent total energies, with and without the hole (ΔSCF). The hole is spherical and has no spin, and the rest of the core is frozen. The runs have no spin. The electron goes to the Fermi level. Our own classical correction, for a charge and its mirror image with the calculated dipole, takes out the repulsion of the hole's periodic images. Charges are Bader's, from critic2, and count the hole's own. They're only a rough guide to a shift, since a hole makes its atom's basin swell, and the border between two atoms of one element moves easily. So a species' gain of Bader electrons overstates what the hole draws from the slab, most of all where its atom is bonded to the surface. A bond here is a distance within about 0.4 Å of the sum of two covalent radii.", "scale": "The calculation gives only differences, so each functional is made to match one measured line of each element, which no shift depends on: Cu 2p3/2 at 932.7 eV from the Fermi level in copper (as given by the X-Ray Data Booklet); O 1s at 539.9 eV in H2O gas (as given by Ozaki et al., 2016); C 1s at 290.84 eV in CH4 gas (as given by Wang and Chong, 2025); Rh 3d5/2 at 307.2 eV from the Fermi level in rhodium (as given by the X-Ray Data Booklet).", "known_errors": "Our lab check was on faces of metals, clean and with atoms or small molecules. r²SCAN missed 19 measured shifts of the substrate's own top atoms by 0.07 eV on average, or 20% of their mean size (RPBE by 0.06 eV and PBEsol by 0.06 eV), and by 0.1 at most, and had the right sign in 15 of the 15 of 0.2 eV or more. It missed 34 binding energies by 0.20 eV on average, or 0.05% (RPBE by 0.26 eV and PBEsol by 0.27 eV), and by 0.7 at most. In a change of those from one species or surface to another it missed by 0.29 eV, or 23% of the changes' mean size. That met our own marks. It had no case like this one, with such a species on this sort of substrate, so these values' errors may be larger. A transition metal's own line in a compound is less sure: r²SCAN missed 6 measured shifts of Ti, Cr, Fe and Co between gases by 0.45 eV on average, or 18% (HSE06 by 0.30 eV). The scale of Cu is set in a metallic crystal, and carries over to other materials less well. On such scales r²SCAN's binding energies of gases were off from measurements by -0.1 to +0.1 eV for Sn, -1.2 to -0.3 eV for Ti, -1.1 to -0.3 eV for Cr, +0.3 to +0.4 eV for Fe and +0.2 to +0.9 eV for Co (at most 0.3%), and no other element was tested. A distance between such a line and another element's has that error too, and shifts between like compounds should be surer. On the molecules by which we chose the PAW files, r²SCAN's shifts differed on average from those of all-electron PySCF, whose whole core relaxes, by 0.09 eV for Cu (16%; 3 molecules; 0.10 eV in the final-state part alone), 0.03 eV for O (2%; 8 molecules; 0.05 eV in the final-state part alone) and 0.05 eV for C (1%; 10 molecules; 0.03 eV in the final-state part alone). No all-electron calculation has tested the frozen core of Rh. In tests on Al, Cu or Ru, a line moved by 0.02 eV on average and 0.07 at most with the holes twice as far apart, at the same coverage (6 holes, in PBEsol); by 0.01 eV on average and 0.02 at most with a finer k-mesh (6 holes, in PBEsol); by 0.04 eV on average and 0.14 at most with a cutoff of 600 eV and exact projectors (6 holes, in r²SCAN). At the top of a tall species the holes' distance moved one by 0.11 eV. No thicker slab of a metal was tested. No shift of a surface species from a free molecule was checked against measurements, and such a one also has the error of the face's vacuum level. The lines are for this coverage, and include the field of the species in the other cells. In three PBEsol tests outside metals, a quarter of the coverage moved a line by 0.14 to 0.37 eV, or 14 to 27% of the species' change to the vacuum level. A line also depends on its structure: bonds 0.02 Å shorter moved one molecule's Hf 4f by 0.22 eV.", "not_calculated": "The lines of 2 further sorts of atom in or beside the species.", "substrate": {"about": "Its own lines are of a hole in a supercell of 64 atoms of the bulk crystal, at the slab's calculated lattice. The scales' crystals have lattices of their own, so even a pure metal's line can differ a little from the one that sets its scale.", "binding_energy_eV": {"Rh 3d5/2": {"r²SCAN": 307.22, "RPBE": 307.22, "PBEsol": 307.22}}, "clean_face's_work_function_eV": {"r²SCAN": 5.14, "RPBE": 4.97, "PBEsol": 5.29}, "work_function_with_the_species_in_r²SCAN_eV": 4.03}, "lines": [{"line": "Cu 2p3/2", "atom": "Cu1", "which_is": "Cu in C5H7CuO2, bonded to 2 O, and to 3 Rh of the surface", "atoms_like_it_with_itself": 1, "bond_lengths_ang": {"O": [2.01, 2.02], "surface Rh": [2.47, 2.52, 2.61]}, "height_over_the_clean_face's_outermost_heavy_atom_ang": 2.0, "binding_energy_eV": {"r²SCAN": 931.55, "RPBE": 931.57, "PBEsol": 931.6}, "shifts": [{"from": "free Cu(hfac)(vtms)'s Cu bonded to 2 O and 2 C", "eV": {"r²SCAN": -3.0, "RPBE": -3.01, "PBEsol": -2.82}, "initial-state_part_in_r²SCAN_eV": -0.17, "final-state_part_in_r²SCAN_eV": -2.83}], "in_r²SCAN": {"bader_charge_without_and_with_the_hole_e": [0.58, 1.0], "species'_gain_of_bader_electrons_with_the_hole": 0.7, "correction_for_the_hole's_images_already_included_eV": 0.0}}, {"line": "O 1s", "atom": "O2", "which_is": "O in C5H7O2, bonded to C, and to 2 Rh of the surface", "atoms_like_it_with_itself": 1, "bond_lengths_ang": {"C": [1.38], "surface Rh": [2.11, 2.24]}, "height_over_the_clean_face's_outermost_heavy_atom_ang": 1.7, "binding_energy_eV": {"r²SCAN": 530.42, "RPBE": 530.48, "PBEsol": 530.7}, "shifts": [{"from": "free H2O's O bonded to 2 H", "eV": {"r²SCAN": -4.34, "RPBE": -4.45, "PBEsol": -3.92}, "initial-state_part_in_r²SCAN_eV": 1.6, "final-state_part_in_r²SCAN_eV": -5.94}], "in_r²SCAN": {"bader_charge_without_and_with_the_hole_e": [-1.02, -0.71], "species'_gain_of_bader_electrons_with_the_hole": 0.82, "correction_for_the_hole's_images_already_included_eV": 0.0}}, {"line": "C 1s", "atom": "C3", "which_is": "C in C5H7O2, bonded to O and 2 C, and to Rh of the surface", "atoms_like_it_with_itself": 2, "bond_lengths_ang": {"O": [1.38], "C": [1.49, 1.51], "surface Rh": [2.08]}, "height_over_the_clean_face's_outermost_heavy_atom_ang": 2.0, "binding_energy_eV": {"r²SCAN": 284.95, "RPBE": 285.0, "PBEsol": 285.16}, "shifts": [{"from": "free CH4's C bonded to 4 H", "eV": {"r²SCAN": -0.75, "RPBE": -0.87, "PBEsol": -0.4}, "initial-state_part_in_r²SCAN_eV": 3.66, "final-state_part_in_r²SCAN_eV": -4.41}], "in_r²SCAN": {"bader_charge_without_and_with_the_hole_e": [0.5, -0.49], "species'_gain_of_bader_electrons_with_the_hole": 0.99, "range_of_the_like_atoms'_initial-state_shifts_from_this_one_eV": [0.0, 0.34], "correction_for_the_hole's_images_already_included_eV": 0.0}}, {"line": "O 1s", "atom": "O4", "which_is": "O in C5H7O2, bonded to C, and to Rh of the surface", "atoms_like_it_with_itself": 1, "bond_lengths_ang": {"C": [1.31], "surface Rh": [2.05]}, "height_over_the_clean_face's_outermost_heavy_atom_ang": 2.1, "binding_energy_eV": {"r²SCAN": 530.2, "RPBE": 530.22, "PBEsol": 530.37}, "shifts": [{"from": "free H2O's O bonded to 2 H", "eV": {"r²SCAN": -4.56, "RPBE": -4.71, "PBEsol": -4.25}, "initial-state_part_in_r²SCAN_eV": 0.82, "final-state_part_in_r²SCAN_eV": -5.38}], "in_r²SCAN": {"bader_charge_without_and_with_the_hole_e": [-1.1, -0.71], "species'_gain_of_bader_electrons_with_the_hole": 0.76, "correction_for_the_hole's_images_already_included_eV": 0.0}}, {"line": "C 1s", "atom": "C5", "which_is": "C in C5H7O2, bonded to H and 2 C, and to Rh of the surface", "atoms_like_it_with_itself": 1, "bond_lengths_ang": {"H": [1.09], "C": [1.43, 1.49], "surface Rh": [2.15]}, "height_over_the_clean_face's_outermost_heavy_atom_ang": 2.1, "binding_energy_eV": {"r²SCAN": 283.81, "RPBE": 283.87, "PBEsol": 283.97}, "shifts": [{"from": "free CH4's C bonded to 4 H", "eV": {"r²SCAN": -1.89, "RPBE": -2.0, "PBEsol": -1.58}, "initial-state_part_in_r²SCAN_eV": 2.28, "final-state_part_in_r²SCAN_eV": -4.17}], "in_r²SCAN": {"bader_charge_without_and_with_the_hole_e": [-0.11, -1.14], "species'_gain_of_bader_electrons_with_the_hole": 0.89, "correction_for_the_hole's_images_already_included_eV": 0.0}}, {"line": "O 1s", "atom": "O6", "which_is": "O in C5H7CuO2, bonded to C and Cu", "atoms_like_it_with_itself": 2, "bond_lengths_ang": {"C": [1.25], "Cu": [2.02]}, "height_over_the_clean_face's_outermost_heavy_atom_ang": 2.9, "binding_energy_eV": {"r²SCAN": 530.88, "RPBE": 530.82, "PBEsol": 530.95}, "shifts": [{"from": "free H2O's O bonded to 2 H", "eV": {"r²SCAN": -3.88, "RPBE": -4.11, "PBEsol": -3.66}, "initial-state_part_in_r²SCAN_eV": 1.1, "final-state_part_in_r²SCAN_eV": -4.98}], "in_r²SCAN": {"bader_charge_without_and_with_the_hole_e": [-1.18, -0.74], "species'_gain_of_bader_electrons_with_the_hole": 0.81, "range_of_the_like_atoms'_initial-state_shifts_from_this_one_eV": [0.0, 0.27], "correction_for_the_hole's_images_already_included_eV": -0.01}}, {"line": "C 1s", "atom": "C7", "which_is": "C in C5H7CuO2, bonded to O and 2 C", "atoms_like_it_with_itself": 2, "bond_lengths_ang": {"O": [1.25], "C": [1.46, 1.5]}, "height_over_the_clean_face's_outermost_heavy_atom_ang": 2.8, "binding_energy_eV": {"r²SCAN": 285.95, "RPBE": 285.79, "PBEsol": 285.93}, "shifts": [{"from": "free CH4's C bonded to 4 H", "eV": {"r²SCAN": 0.24, "RPBE": -0.08, "PBEsol": 0.38}, "initial-state_part_in_r²SCAN_eV": 4.5, "final-state_part_in_r²SCAN_eV": -4.26}], "in_r²SCAN": {"bader_charge_without_and_with_the_hole_e": [0.87, -0.31], "species'_gain_of_bader_electrons_with_the_hole": 0.91, "range_of_the_like_atoms'_initial-state_shifts_from_this_one_eV": [0.0, 0.09], "correction_for_the_hole's_images_already_included_eV": 0.0}}, {"line": "C 1s", "atom": "C8", "which_is": "C in C5H7O2, bonded to 3 H and C", "atoms_like_it_with_itself": 2, "bond_lengths_ang": {"H": [1.09, 1.1, 1.1], "C": [1.51]}, "height_over_the_clean_face's_outermost_heavy_atom_ang": 3.1, "binding_energy_eV": {"r²SCAN": 284.04, "RPBE": 284.09, "PBEsol": 284.05}, "shifts": [{"from": "free CH4's C bonded to 4 H", "eV": {"r²SCAN": -1.66, "RPBE": -1.78, "PBEsol": -1.5}, "initial-state_part_in_r²SCAN_eV": 1.43, "final-state_part_in_r²SCAN_eV": -3.09}], "in_r²SCAN": {"bader_charge_without_and_with_the_hole_e": [-0.05, -1.12], "species'_gain_of_bader_electrons_with_the_hole": 0.8, "range_of_the_like_atoms'_initial-state_shifts_from_this_one_eV": [0.0, 0.13], "correction_for_the_hole's_images_already_included_eV": -0.03}}, {"line": "Rh 3d5/2", "atom": "Rh9", "which_is": "surface Rh bonded to 9 Rh, and to 2 C of the species", "atoms_like_it_with_itself": 1, "bond_lengths_ang": {"Rh": "2.69 to 2.79", "species C": [2.15, 2.33]}, "height_over_the_clean_face's_outermost_heavy_atom_ang": 0.2, "binding_energy_eV": {"r²SCAN": 307.08, "RPBE": 307.07, "PBEsol": 307.05}, "shifts": [{"from": "the substrate's own line", "eV": {"r²SCAN": -0.14, "RPBE": -0.15, "PBEsol": -0.16}, "initial-state_part_in_r²SCAN_eV": -0.4, "final-state_part_in_r²SCAN_eV": 0.26}], "in_r²SCAN": {"bader_charge_without_and_with_the_hole_e": [0.04, -0.07], "correction_for_the_hole's_images_already_included_eV": 0.0}}, {"line": "Rh 3d5/2", "atom": "Rh10", "which_is": "surface Rh bonded to 9 Rh, and to O of the species", "atoms_like_it_with_itself": 3, "bond_lengths_ang": {"Rh": "2.59 to 2.76", "species O": [2.11]}, "height_over_the_clean_face's_outermost_heavy_atom_ang": 0.0, "binding_energy_eV": {"r²SCAN": 307.05, "RPBE": 307.03, "PBEsol": 307.04}, "shifts": [{"from": "the substrate's own line", "eV": {"r²SCAN": -0.17, "RPBE": -0.19, "PBEsol": -0.18}, "initial-state_part_in_r²SCAN_eV": -0.27, "final-state_part_in_r²SCAN_eV": 0.1}], "in_r²SCAN": {"bader_charge_without_and_with_the_hole_e": [0.16, 0.02], "range_of_the_like_atoms'_initial-state_shifts_from_this_one_eV": [-0.1, 0.15], "correction_for_the_hole's_images_already_included_eV": 0.0}}, {"line": "Rh 3d5/2", "atom": "Rh11", "which_is": "surface Rh bonded to 9 Rh, and to C of the species", "atoms_like_it_with_itself": 2, "bond_lengths_ang": {"Rh": "2.64 to 2.76", "species C": [2.08]}, "height_over_the_clean_face's_outermost_heavy_atom_ang": 0.1, "binding_energy_eV": {"r²SCAN": 306.97, "RPBE": 306.96, "PBEsol": 306.95}, "shifts": [{"from": "the substrate's own line", "eV": {"r²SCAN": -0.25, "RPBE": -0.26, "PBEsol": -0.27}, "initial-state_part_in_r²SCAN_eV": -0.5, "final-state_part_in_r²SCAN_eV": 0.25}], "in_r²SCAN": {"bader_charge_without_and_with_the_hole_e": [0.08, -0.05], "range_of_the_like_atoms'_initial-state_shifts_from_this_one_eV": [0.0, 0.13], "correction_for_the_hole's_images_already_included_eV": 0.0}}, {"line": "Rh 3d5/2", "atom": "Rh12", "which_is": "surface Rh bonded to 9 Rh, and to Cu of the species", "atoms_like_it_with_itself": 3, "bond_lengths_ang": {"Rh": "2.63 to 2.70", "species Cu": [2.52]}, "height_over_the_clean_face's_outermost_heavy_atom_ang": 0.0, "binding_energy_eV": {"r²SCAN": 306.89, "RPBE": 306.88, "PBEsol": 306.89}, "shifts": [{"from": "the substrate's own line", "eV": {"r²SCAN": -0.33, "RPBE": -0.34, "PBEsol": -0.33}, "initial-state_part_in_r²SCAN_eV": -0.38, "final-state_part_in_r²SCAN_eV": 0.05}], "in_r²SCAN": {"bader_charge_without_and_with_the_hole_e": [-0.04, -0.16], "range_of_the_like_atoms'_initial-state_shifts_from_this_one_eV": [-0.08, 0.0], "correction_for_the_hole's_images_already_included_eV": 0.0}}], "agreement_of_the_functionals": {"shifts_whose_sign_they_agree_on": 11, "shifts_whose_sign_they_disagree_on": 0, "other_shifts_within_0.1_eV_of_zero_in_one_or_more": 1, "their_mean_span": "0.28 eV, or 16% of the shifts' mean size"}, "clean_face's_top_atoms'_binding_energies_in_r²SCAN_eV": ["Rh bonded to 9 Rh, 0.0 Å deep: 306.79", "Rh bonded to 12 Rh, 2.2 Å deep: 307.41"], "structure": {"about": "In Å, with z along the outward normal. The atoms with lines are numbered, and the rest of the species and the slab's nearest atoms follow.", "cell_ang": [[10.714, 0.0, 0.0], [-5.357, 9.279, 0.0], [0.0, 0.0, 21.0]], "atoms": ["Cu1 0.00 0.00 0.00", "O2 1.84 -4.29 -0.26", "C3 0.57 -3.80 -0.01", "O4 -2.38 -3.53 0.09", "C5 -0.41 -4.91 0.13", "O6 -1.72 -0.49 0.95", "C7 -2.63 0.35 0.82", "C8 0.56 -2.75 1.07", "Rh9 -1.15 -5.46 -1.81", "Rh10 1.58 -5.48 -1.98", "Rh11 0.17 -3.10 -1.93", "Rh12 0.20 1.51 -2.01", "C -4.02 -0.06 1.23", "C -2.39 1.73 0.43", "C -1.15 2.33 0.94", "C -1.20 3.74 1.44", "O -0.07 1.71 1.04", "H -4.08 0.02 2.32", "H -4.78 0.58 0.79", "H -4.20 -1.10 0.96", "H -3.25 2.39 0.59", "H -0.24 4.03 1.85", "H -1.99 3.86 2.18", "H -1.47 4.42 0.61", "C -2.65 -5.71 1.03", "C -1.82 -4.70 0.29", "H -2.80 -5.34 2.05", "H -3.64 -5.82 0.57", "H -2.18 -6.69 1.07", "H -0.02 -5.82 0.59", "H 0.90 -3.21 2.01", "H -0.44 -2.36 1.22", "H 1.26 -1.94 0.83", "Rh -2.50 -3.13 -1.92", "Rh -2.48 1.49 -1.78", "Rh 2.85 -3.16 -1.90", "Rh -1.16 -0.83 -2.02", "Rh 1.52 -6.99 -4.09", "Rh 1.51 3.81 -2.01", "Rh 1.53 -0.80 -1.95", "Rh 1.53 2.28 -4.15", "Rh -1.17 2.27 -4.12", "Rh 2.85 -4.68 -4.16", "Rh 0.17 -0.05 -4.15", "Rh 2.87 1.49 -1.98", "Rh -1.11 3.82 -2.00", "Rh -1.18 -2.38 -4.13", "Rh 1.51 -2.36 -4.14", "Rh 0.18 -4.68 -4.14", "Rh 0.18 -7.79 -1.99", "Rh -1.16 -6.98 -4.10", "Rh -2.49 -4.69 -4.13", "Rh 1.50 -10.10 -1.99", "Rh 0.18 6.15 -1.98", "Rh 4.18 -0.83 -1.97"]}, "run_times": ["the ground state of a slab in VASP, in PBEsol and then RPBE and then r²SCAN (93 atoms): 1,718 s on 16 vCPUs (AMD EPYC).", "a core hole of a slab in VASP, in PBEsol and then RPBE and then r²SCAN, 12 runs (93 atoms): 1,846 to 3,899 s each on 16 vCPUs (AMD EPYC, Intel Xeon)."]}